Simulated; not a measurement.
{"formula": "RbMnF3", "space_group": "Pm-3m", "property": "relaxed structure and ground state", "method": {"name": "BLYP", "program": "dft", "in_general": "The crystal is relaxed with density functional theory in a plane-wave PAW code, using BLYP, a GGA functional, with spin. DFT starts from a learned potential's guess (PET-MAD or PET-OMat) where that lies near the starting structure, and from the starting structure too where the guess goes far. A few collinear magnetic orders are tried wherever a moment survives, and the relaxation keeps the starting symmetry unless such an order lowers it. All this is at 0 K, for perfectly ordered crystals, without zero-point energy, spin–orbit coupling, a Hubbard U or long-range dispersion forces."}, "values": {"volume_Å3_per_atom": 16.35, "density_g_per_cm3": 4.01, "formation_energy_eV_per_atom": -2.686, "band_gap_eV": 2.83, "least_direct_gap_eV": 2.89, "magnetic_order": "antiferromagnetic", "net_spin_moment_μB_per_formula_unit": 0.0, "largest_atomic_spin_moment_μB": 4.19}, "structure": {"cell": {"a": 4.34}, "sites": [["Rb", "1a", 0, 0, 0], ["Mn", "1b", 0.5, 0.5, 0.5], ["F", "3c", 0, 0.5, 0.5]], "relaxed_in": "BLYP", "starting_structure": "a calculated one from the Materials Project", "before_relaxation": {"space_group": "Pm-3m", "cell": {"a": 4.232}, "sites": [["Rb", "1a", 0, 0, 0], ["Mn", "1b", 0.5, 0.5, 0.5], ["F", "3c", 0, 0.5, 0.5]]}}, "notes_on_the_results": {"notes": ["Relaxed RbMnF₃: space group Pm-3m, 5 atoms in the primitive cell, 16.35 Å³ per atom, 4.01 g/cm³", "Neighbours: Rb has 12 F at 3.07 Å [RbF₁₂ cuboctahedron]. Mn has 6 F at 2.17 Å [MnF₆ octahedron]. F has 2 Mn at 2.17 Å (180° apart) and 4 Rb at 3.07 Å. The shortest Rb–Mn distance is 3.76 Å.", "Formation energy: −2.686 eV per atom, from bcc Rb (space group Im-3m), α-Mn (space group I-43m, taken as ferrimagnetic, unlike the real metal) and F₂ molecules.", "Magnetism: antiferromagnetic, with no net moment. Spins are opposed in all of the Mn–Mn pairs at 4.34 Å and in none at 6.14 Å. The spins form alternating (111) layers, 2.5 Å apart. The pairs that F bridges at over 140° are Mn–F–Mn at 4.34 Å (180°), all opposed. The moments within atomic spheres, whose radii are about 0.4 of each atom's shortest bond and so grow with it, are Mn ±4.19 μB.", "This is the lowest state found from four collinear starts. On the structure relaxed from parallel spins, rougher runs with fewer k-points give the states these energies in meV per Mn, by the share of Mn–Mn pairs that are opposed: this order (all at 4.34 Å), −73; 2/3 at 4.34 Å, −51; 1/3 at 4.34 Å, −26; parallel, 0. With the full k-points, and relaxed only where that promised a gain, this state lies 73 meV per Mn below parallel spins. This order promised next to none, so its structure is the one to which the parallel start relaxed.", "Band gap (BLYP): 2.83 eV, indirect. The least direct gap is 2.89 eV. That is in the zone of the magnetic cell, which is twice as large as the crystal's primitive cell and folds its bands."]}, "run_times": {"this_calculation": ["BLYP single point, 9 runs (spin-polarised): from 1 s (5 atoms, 5×5×5 k-mesh, light settings) to 8 s (10 atoms, 54 k-points, light settings) on 4 vCPUs, summing to 38 s.", "BLYP relaxation (5 atoms, 108 k-points, spin-polarised, 5 steps): 6 s on 4 vCPUs (AMD EPYC).", "BLYP single point with band energies, 2 runs (10 atoms, 6×6×6 k-mesh, spin-polarised): 6 s (bands at 13 k-points) and 8 s (bands at 32 k-points) on 4 vCPUs (AMD EPYC).", "Together these used 3.9 vCPU-minutes."]}}